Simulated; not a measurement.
{"series": "The residual resistivity of Ta (bcc) with Pd on sites of Ta", "what_changes": "their number", "about": "These values are gathered from the members' own records, and the series may have further members that aren't given here. A pair of members is compared in the methods that have both. The methods disagree on it if two put it in opposite orders, each by more than any stated margin, and it's otherwise too close to tell if one is within that margin. Signs are counted likewise. A percentage is null where the mean size is within the margin. Agreement between methods doesn't show that they're right.", "quantities": [{"quantity": "the residual resistivity, in µΩ·cm", "methods_and_checks": ["The Kubo–Greenwood formula on plane-wave DFT in VASP, with our own extrapolation from an added scattering rate η to none, in three random supercells of about 200 sites, with their atoms at rest after relaxations by a learned potential and then PBEsol. The cells' scatter leaves a value unsure by several per cent or more, in all the methods alike, so close members' order is unsure. We didn't calculate whether a crystal would hold so much disorder. We compared about 680 of our results with about 3 defects for each 100 sites, in PBEsol, with the dilute limit by another method and program, which they needn't match exactly. In hosts with ample carriers, about 530 defects with no spin gave a median of 0.99 times that limit, with four fifths between 0.78 and 1.22 times, and all between 0.3 and 2.5. Another 70 weak scatterers, whose limit is under 5 µΩ·cm, gave 0.8 to 2.3 times, and 34 that were run with spin 0.2 to 1.9. In semimetals and other hosts with few carriers, 46 gave 0.1 to 3.3 times. That leaves out the cases that we call unresolved and ten whose guests lay in another place, and no larger amount was compared. The functionals share these errors, so their spread is no bound on them. This method narrowly passed its lab check on crystals. r²SCAN (or PBEsol, for three with moments) was off by a factor of 1.32 on average, where our limit for passing is 1.35, against the measured residual resistivities of 21 crystals with 2 to 26% of vacancies or solutes. It gave 0.6 to 1.3 times the measured value, but 3.5 times for one nitride whose perfect crystal is unstable. It put in the right order all ten pairs that differ only in amount, and whose measured values differ by over 20%. None had interstitials or exchanged atoms, and none was of NiAl, TiN, Ru, Mo, Rh or Ir."], "members": [{"member": "3.0 for each 100 of all its sites", "r²SCAN": 9.5, "PBEsol": 9.8, "LDA": 10.1}, {"member": "12.0 for each 100 of all its sites", "r²SCAN": 51.3, "PBEsol": 48.7, "LDA": 46.8}], "agreement": {"margin": 2.0, "all methods": {"on_each_member's_sign": {"agree": 2, "disagree": 0}, "on_each_pair's_order": {"agree": 1, "disagree": 0}}, "PBEsol against r²SCAN": {"on_each_member's_sign": {"agree": 2, "disagree": 0}, "on_each_pair's_order": {"agree": 1, "disagree": 0}, "mean_difference": -1.15, "mean_absolute_difference_as_percent_of_the_mean_size": 4.8, "mean_absolute_difference_in_changes_between_members_as_percent_of_their_mean_size": 6.9}, "LDA against r²SCAN": {"on_each_member's_sign": {"agree": 2, "disagree": 0}, "on_each_pair's_order": {"agree": 1, "disagree": 0}, "mean_difference": -1.95, "mean_absolute_difference_as_percent_of_the_mean_size": 8.4, "mean_absolute_difference_in_changes_between_members_as_percent_of_their_mean_size": 12.2}}}]}